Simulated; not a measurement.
{"formula": "CuIrF6", "space_group": "P-1", "property": "electric field gradients and quadrupole couplings", "method": {"name": "r²SCAN+U (U = 3 eV on Cu)", "program": "dft", "known_error": "These runs use the DFT code's usual PAW data, as the ground state did."}, "notes": ["The gradients are for atoms at rest. Vzz is the tensor's principal value of largest size. A coupling is the size of eQVzz/h, for the isotope's tabulated quadrupole moment Q (Stone, IAEA, INDC(NDS)-0833, 2021). A site's number counts its element's sites in the structure's order.", "Spin–orbit coupling is left out, which can move the gradients at and beside Ir. In our tests it moved some heavy elements' by next to nothing, and Bi's in Bi₂Se₃ by over half.", "The gradients are those of the magnetic state, whose order, uneven filling of the orbitals or slight distortion can give a site a gradient or an asymmetry that the structure's symmetry forbids. Where it makes a site's atoms differ, the largest is given. An NQR line leaves out the hyperfine field of that order, which would split it.", "The gradient at Ir depends on how its open d shell is filled, which spin–orbit coupling, left out here, can change. In our tests on four salts of Fe with nearly degenerate d orbitals, the splittings were mostly 1.6 to 3 times too large.", "The remaining notes are on the crystal's structure and ground state.", "The magnetic orders were compared without spin–orbit coupling, which is strong on Ir, and can change which is lowest.", "r²SCAN+U can choose the wrong magnetic order, or give one to a crystal that really has none.", "Where Cu is beyond divalent, the gap and the moments can be false: r²SCAN with a U gave both to LaCuO₃, whose films are paramagnetic metals (Wang et al., arXiv:2504.07369, 2025).", "With a U, an order of the d orbitals can distort a crystal far more than it really does."], "caution": "The crystal's structure or ground state is in some doubt; see the notes after the results.", "structure": {"cell": {"a": 4.856, "b": 5.008, "c": 5.35, "alpha": 62.74, "beta": 65.23, "gamma": 61.19}, "sites": [["Cu", "1a", 0, 0, 0], ["Ir", "1h", 0.5, 0.5, 0.5], ["F", "2i", 0.113, 0.4019, 0.7399], ["F", "2i", 0.2462, 0.9043, 0.2467], ["F", "2i", 0.4179, 0.7322, 0.7417]], "relaxed_in": "r²SCAN+U (U = 3 eV on Cu)", "starting_structure": "a calculated one, made by putting other elements into a structure from the Materials Project or the Crystallography Open Database and relaxing it with the learned potential PET-OMat"}, "values": {"sites": {"Cu": {"Vzz_1e21_V_per_m2": 25.5, "asymmetry": 0.5, "isotope": "63Cu", "quadrupole_coupling_size_MHz": 136, "highest_NQR_line_MHz": 70.7}, "Ir": {"Vzz_1e21_V_per_m2": -33.9, "asymmetry": 0.23, "Vzz_axis": "towards a neighbouring F", "isotope": "191Ir", "quadrupole_coupling_size_MHz": 669, "highest_NQR_line_MHz": 338}, "F1": {"Vzz_1e21_V_per_m2": 17.8, "asymmetry": 0.24}, "F2": {"Vzz_1e21_V_per_m2": 18.8, "asymmetry": 0.42}, "F3": {"Vzz_1e21_V_per_m2": 17.7, "asymmetry": 0.51}}}, "ground_state": {"method": "r²SCAN+U", "program": "dft", "energy_above_hull_meV_per_atom": 0, "magnetic_order": "ferromagnetic", "kind_of_order_is_decided_in_this_method": false}, "notes_on_the_results": {"notes": ["By Löwdin's projections in the DFT code, Ir's d orbitals hold 6.68 electrons, and dxy + dx²−y² − (dxz + dyz)/2 − dz² is −0.60, with z along the axis of Vzz. These counts move charge from anions to cations, so they compare only between sites with like neighbours, and to about 0.03 electron. A positive imbalance makes Vzz more positive, but uneven p orbitals, which aren't counted, often outweigh it.", "The gradient at Ir is less sure than the known error says.", "The remaining notes are on the crystal's structure and ground state.", "The crystal's relaxation began in space group R-3 with 8 atoms in the primitive cell, and didn't keep that symmetry.", "The magnetic order is undecided, since the lowest states are too close to rank with confidence.", "The gap depends on the order: in r²SCAN+U and on the same k-points, another state, with opposed spins and no net moment, has a gap that is 0.13 eV wider.", "The electrons with a U may settle in several states, and this is the lowest that a search found in this cell.", "The crystal has moments on Ir, which has no U, and in our tests on such compounds the gap in r²SCAN+U was typically a third of HSE06's.", "We don't give the band gap with spin–orbit coupling, which is in doubt."]}, "run_times": {"this_property": ["r²SCAN+U single point with electric field gradients (8 atoms, 448 k-points, spin-polarised): 2.3 min on 4 vCPUs (Intel Xeon).", "r²SCAN+U single point (8 atoms, 448 k-points, spin-polarised): 40 s on 16 vCPUs (AMD EPYC).", "Together these used 20 vCPU-minutes."]}}